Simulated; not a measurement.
{"formula": "ScCo4Si2", "space_group": "P4_2/mnm", "property": "magnetic ordering temperature, exchange couplings and magnons", "method": {"name": "r²SCAN linear response, with a classical Monte Carlo", "program": "The DFT code and UppASD 6.0.2"}, "notes": ["The spins are turned slightly, with all the electrons free to relax, and the energy is mapped on E = −Σ J e·e over pairs of unit vectors, so a positive J favours parallel spins.", "The Curie–Weiss temperature is much rougher than an ordering temperature, and can have the wrong sign where couplings compete.", "A coupling's neighbours are the number of such pairs that an atom of its first site has, on average.", "The remaining notes are on the crystal's structure and ground state.", "r²SCAN puts the magnetic metals Cr, Fe and Co too low in energy beside many of their compounds, so one that has been made can seem unstable, most of all where that element is among its competing phases.", "r²SCAN can give a metal moments that are too large, or that the real one lacks, and can choose the wrong order."], "values": {"curie_temperature_K": 701, "mean_field_temperature_K": 1140, "curie_weiss_temperature_K": 1140, "model_keeps_the_order": true, "magnon_bandwidth_meV": 788, "spin_wave_stiffness_meV_Å2": 515, "exchange_stiffness_pJ_per_m": 13, "mean_spins_with_what_they_induce_μB": {"Co": 1.4}, "chief_couplings": [{"pair": "Co–Co", "distance_Å": 2.43, "neighbours": 1, "J_meV": 62.3}, {"pair": "Co–Co", "distance_Å": 2.46, "neighbours": 1, "J_meV": 122.3}, {"pair": "Co–Co", "distance_Å": 2.55, "neighbours": 4, "J_meV": 30.1}, {"pair": "Co–Co", "distance_Å": 3.78, "neighbours": 2, "J_meV": -11.5}, {"pair": "Co–Co", "distance_Å": 4.13, "neighbours": 4, "J_meV": 0.28}, {"pair": "Co–Co", "distance_Å": 4.5, "neighbours": 2, "J_meV": 12.2}, {"pair": "Co–Co", "distance_Å": 4.5, "neighbours": 2, "J_meV": -4.9}, {"pair": "Co–Co", "distance_Å": 6.15, "neighbours": 4, "J_meV": -2.7}]}, "structure": {"cell": {"a": 6.828, "c": 3.777}, "sites": [["Sc", "2a", 0, 0, 0], ["Co", "8i", 0.1511, 0.5943, 0], ["Si", "4f", 0.2848, 0.2848, 0]], "relaxed_in": "r²SCAN", "starting_structure": "a calculated one, made by putting other elements into a structure from the Materials Project or the Crystallography Open Database and relaxing it with the learned potential PET-OMat"}, "ground_state": {"method": "r²SCAN", "program": "dft", "energy_above_hull_meV_per_atom": 61, "magnetic_order": "ferromagnetic"}, "notes_on_the_results": {"notes": ["In this calculation it is a metal.", "All of one atom's couplings add up to: Co +294 meV. The model fades them out between 12 and 24 Å, and each sum is of the faded ones, though the chief couplings are given whole.", "In the model this order is stable against every small turn, so no spiral, canting or other order lies lower.", "The magnons are from linear spin-wave theory without anisotropy. Their stiffness is the geometric mean of three principal values that run from 390 to 590 meV Å². The higher magnons would be broadened by the electrons' spin flips.", "The response is on a k-mesh of 500 points, with a smearing of 0.1 eV.", "A metal's distant couplings converge slowly. In our test on 142 metals of up to 16 atoms, by the force theorem, a k-mesh 1.5 times as fine, with the couplings faded out by 36 Å, changed the mean-field temperature by a median 1%. It changed those stiffnesses and magnon speeds that we would give as values by a median 3%, and one in ten by over 14%, and it reversed the order's stability against small turns in 9 of the metals."]}, "run_times": {"this_property": ["r²SCAN single point (14 atoms, 80 k-points, spin-polarised, light settings): 11 s on 4 vCPUs (AMD EPYC).", "r²SCAN single point with exchange couplings (14 atoms, 500 k-points, spin-polarised): 17 min on 8 vCPUs (Intel Xeon).", "UppASD, classical Heisenberg Monte Carlo temperature scan with the model's ground state and spin waves (8 spins and 10,400 couplings per cell, supercells of some thousands of spins): 13 min on 4 vCPUs (AMD EPYC).", "Together these used 3.2 vCPU-hours."]}}